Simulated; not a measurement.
{"series": "Loss of CO from MCl3(CO) as a neutral molecule, in the gas", "what_changes": "the central atom, M", "about": "These values are gathered from the members' own records, and the series may have further members that aren't given here. A pair of members is compared in the methods that have both. The methods disagree on it if two put it in opposite orders, each by more than any stated margin, and it's otherwise too close to tell if one is within that margin. Signs are counted likewise. A percentage is null where the mean size is within the margin. Agreement between methods doesn't show that they're right.", "quantities": [{"quantity": "the reaction's enthalpy at 298 K, in kJ/mol", "methods_and_checks": ["Single points, in Gaussian bases, on PBE0-D3(BJ) structures, with shared vibrational and spin–orbit terms. CCSD(T) is in a triple-zeta basis, with MP2's correction to quadruple zeta. A member may never have been made. The check that follows covers only the members that are marked as within it. On 25 measured binding enthalpies of neutral ligands (mostly CO on transition metals, and amines and ethers on group 13), ωB97M-V is off by a mean of 13 kJ/mol (12%), and misses the marks that were set beforehand."], "members": [{"member": "ScCl3(CO)", "ωB97M-V": 61.4, "PBE0-D3(BJ)": 66.4, "r²SCAN-D4": 68.5, "ωB97M(2)": 67.9, "CCSD(T)": 69.0}, {"member": "YCl3(CO)", "ωB97M-V": 55.9, "PBE0-D3(BJ)": 59.2, "r²SCAN-D4": 61.0, "ωB97M(2)": 59.9, "CCSD(T)": 58.6}, {"member": "LaCl3(CO)", "ωB97M-V": 42.8, "PBE0-D3(BJ)": 44.5, "r²SCAN-D4": 44.5, "ωB97M(2)": 46.4, "CCSD(T)": 44.7}, {"member": "BCl3(CO)", "note": "It's within the check.", "ωB97M-V": -20.3, "PBE0-D3(BJ)": 2.6, "r²SCAN-D4": 2.8, "ωB97M(2)": -18.4, "CCSD(T)": -21.9}, {"member": "AlCl3(CO)", "note": "It's within the check.", "ωB97M-V": 45.3, "PBE0-D3(BJ)": 55.4, "r²SCAN-D4": 56.9, "ωB97M(2)": 48.1, "CCSD(T)": 45.1}, {"member": "GaCl3(CO)", "note": "It's within the check.", "ωB97M-V": 27.4, "PBE0-D3(BJ)": 32.6, "r²SCAN-D4": 34.3, "ωB97M(2)": 30.4, "CCSD(T)": 27.9}, {"member": "InCl3(CO)", "note": "It's within the check.", "ωB97M-V": 31.6, "PBE0-D3(BJ)": 33.1, "r²SCAN-D4": 35.1, "ωB97M(2)": 34.1, "CCSD(T)": 31.5}, {"member": "SbCl3(CO)", "note": "In the lowest form found, CO is only loosely held, over 1.3 times the sum of the covalent radii from the centre.", "ωB97M-V": 8.0, "PBE0-D3(BJ)": 9.3, "r²SCAN-D4": 6.9, "ωB97M(2)": 7.2, "CCSD(T)": 6.7}], "agreement": {"margin": 4.0, "all methods": {"on_each_member's_sign": {"agree": 7, "disagree": 0, "too_close_to_tell": 1}, "on_each_pair's_order": {"agree": 25, "disagree": 0, "too_close_to_tell": 3}}, "PBE0-D3(BJ) against ωB97M-V": {"on_each_member's_sign": {"agree": 7, "disagree": 0, "too_close_to_tell": 1}, "on_each_pair's_order": {"agree": 25, "disagree": 0, "too_close_to_tell": 3}, "mean_difference": 6.38, "mean_absolute_difference_as_percent_of_the_mean_size": 17.4, "mean_absolute_difference_in_changes_between_members_as_percent_of_their_mean_size": 23.6}, "r²SCAN-D4 against ωB97M-V": {"on_each_member's_sign": {"agree": 7, "disagree": 0, "too_close_to_tell": 1}, "on_each_pair's_order": {"agree": 26, "disagree": 0, "too_close_to_tell": 2}, "mean_difference": 7.24, "mean_absolute_difference_as_percent_of_the_mean_size": 20.5, "mean_absolute_difference_in_changes_between_members_as_percent_of_their_mean_size": 26.4}, "ωB97M(2) against ωB97M-V": {"on_each_member's_sign": {"agree": 8, "disagree": 0}, "on_each_pair's_order": {"agree": 26, "disagree": 0, "too_close_to_tell": 2}, "mean_difference": 2.94, "mean_absolute_difference_as_percent_of_the_mean_size": 8.6, "mean_absolute_difference_in_changes_between_members_as_percent_of_their_mean_size": 7.4}, "CCSD(T) against ωB97M-V": {"on_each_member's_sign": {"agree": 8, "disagree": 0}, "on_each_pair's_order": {"agree": 26, "disagree": 0, "too_close_to_tell": 2}, "mean_difference": 1.19, "mean_absolute_difference_as_percent_of_the_mean_size": 5.4, "mean_absolute_difference_in_changes_between_members_as_percent_of_their_mean_size": 10.4}}}, {"quantity": "the length of the bond that breaks, in Å", "methods_and_checks": ["Relaxed in PBE0-D3(BJ), in the DFT code. On 33 measured gas-phase bond lengths, PBE0-D3(BJ) is off by a mean of 0.009 Å (0.5%), and passes the marks that were set beforehand."], "members": [{"member": "ScCl3(CO)", "PBE0-D3(BJ)": 2.412}, {"member": "YCl3(CO)", "PBE0-D3(BJ)": 2.606}, {"member": "LaCl3(CO)", "PBE0-D3(BJ)": 2.813}, {"member": "BCl3(CO)", "PBE0-D3(BJ)": 1.633}, {"member": "AlCl3(CO)", "PBE0-D3(BJ)": 2.172}, {"member": "GaCl3(CO)", "PBE0-D3(BJ)": 2.312}, {"member": "InCl3(CO)", "PBE0-D3(BJ)": 2.579}]}]}